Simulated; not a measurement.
{"formula": "LaAgZnAs2", "space_group": "P3m1", "property": "surface energy and band edges", "of": {"face": "(0 0 0 1)", "terminations": ["Zn, with As at 0.89 Å beneath it as cut", "Ag, with As at 0.78 Å beneath it as cut"]}, "method": {"name": "r²SCAN on a slab", "program": "dft"}, "notes": ["The slab's two sides differ, so its energy and stress are their means, and any pair of numbers is in the order of the terminations.", "The slab is bare and stoichiometric. A learned potential (PET-OMat) chose its cut."], "caution": "Some of these results are doubtful; see the notes after them.", "structure": {"cell": {"a": 4.334, "c": 7.013}, "sites": [["La", "1a", 0, 0, 0], ["Ag", "1b", "1/3", "2/3", 0.3516], ["Zn", "1c", "2/3", "1/3", 0.6082], ["As", "1b", "1/3", "2/3", 0.7359], ["As", "1c", "2/3", "1/3", 0.2401]], "relaxed_in": "r²SCAN", "starting_structure": "a calculated one from the Materials Project", "slab": {"atoms": 15, "thickness_A": 21.0, "surface_cell": {"a": 4.33, "b": 4.33, "gamma": 120.0}}}, "values": {"mean_surface_energy_J_per_m2": null, "ionisation_energy_eV": null, "electron_affinity_eV": null}, "ground_state": {"method": "r²SCAN", "program": "dft", "energy_above_hull_meV_per_atom": 23, "magnetic_order": "none"}, "notes_on_the_results": {"notes": ["As cut, the slab seems to have an electric field inside, from a polar cut or from charge that passes between its sides, and it wasn't relaxed. Another termination of this face needn't have one. Such a field tilts a slab's levels, and makes its energy depend on its thickness. So its figures are unreliable, and none is given as a value.", "The cut breaks 6.1 Ag–As (2.70 Å) and 6.1 Zn–As (2.58 Å) bonds per nm², besides 18.4 Ag–Zn (3.08 Å) contacts, for the two new faces together.", "The remaining notes are on the crystal's structure and ground state.", "At its size, the gap in r²SCAN is typically 20 to 40% too narrow, by our tests, and can be under half the real one."], "on_the_method": {"known_error": "None applies, since it gives no value."}}, "run_times": {"this_property": ["The learned potential PET-OMat, first guess at the structure, which DFT may not use (5 atoms): 8 s on 4 vCPUs (AMD EPYC).", "The learned potential PET-OMat, screening and relaxations of candidate slabs, 5 runs (at most 128 atoms): from 31 s (1 face) to 3.2 min (12 faces) on 16 vCPUs (AMD EPYC), summing to 6.6 min.", "r²SCAN single point, 11 runs: from 27 s (30 atoms, 21 k-points, cell with vacuum) to 7.4 min (45 atoms, 65 k-points, cell with vacuum) on 16 vCPUs (Intel Xeon), summing to 20 min.", "r²SCAN single point, 10 runs: from 11 s (5 atoms, 245 k-points) to 2.0 min (5 atoms, 1,820 k-points) on 4 vCPUs (Intel Xeon), summing to 6.7 min.", "r²SCAN relaxation in a fixed cell, 4 runs (cell with vacuum, 5 steps): from 49 s (30 atoms, 12 k-points) to 99 s (40 atoms, 18 k-points) on 16 vCPUs (Intel Xeon), summing to 4.3 min.", "r²SCAN single point with band energies, 2 runs (cell with vacuum): 2.1 min (45 atoms, 16 k-points, bands at 20 k-points) and 3.2 min (40 atoms, 21 k-points, bands at 21 k-points) on 16 vCPUs (Intel Xeon).", "r²SCAN single point with band energies, 2 runs (5 atoms, bands at 1 k-point): 10 s (144 k-points) and 10 s (196 k-points) on 4 vCPUs (Intel Xeon).", "HSE06 single point (5 atoms, 144 k-points): 13 s on 16 vCPUs (AMD EPYC).", "HSE06 single point, 2 runs (30 atoms, cell with vacuum): 98 s (9 k-points) and 4.3 min (8 k-points) on 16 vCPUs (Intel Xeon).", "Together these used 12 vCPU-hours.", "These runs were for 5 cuts of its faces together."]}}